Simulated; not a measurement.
{"formula": "CrCmO4", "space_group": "I4_122", "property": "magnetic ground state among collinear orders", "method": {"name": "r²SCAN+U (U = 1 eV on Cr)", "program": "dft", "known_error": "On oxides and halides with a U in our tests, it told rightly whether a magnet has a net moment or is an antiferromagnet in 158 of 184, missed measured ordered moments by 0.3 μB on average, and gave an order to 10 of 11 that really have none."}, "notes": ["The moments are spins alone, and a site's is that within a sphere whose radius is about 0.4 of its atom's shortest bond.", "The values with spin–orbit coupling rest on a further run, with no atom moved and the spins started along c. All the others leave it out.", "Nearly all the compounds of Cm from which the hull is built are copies of like elements' compounds, so a missing competing phase is likelier than usual.", "In our tests on oxides, the gap in r²SCAN with a U missed measured ones by 0.5 eV on average, and was about as often too wide as too narrow.", "With a U, an order of the d orbitals can distort a crystal far more than it really does."], "caution": "Some of these results are doubtful; see the notes after them.", "values": {"magnetic_order": "ferromagnetic", "kind_of_order_is_decided_in_this_method": true, "net_moment_μB_per_formula_unit": 8.0, "magnetisation_T": 1.11, "site_moments_μB": {"Cr": 0.88, "Cm": 6.42}, "with_spin_orbit": {"sizes_of_spin_moments_μB": {"Cr": 0.89, "Cm": 6.23}, "net_spin_moment_μB_per_formula_unit": 7.83}, "without_it_on_the_same_k_points": {"sizes_of_spin_moments_μB": {"Cr": 0.88, "Cm": 6.42}, "net_spin_moment_μB_per_formula_unit": 8.0}, "list_of_orders": [{"order": "parallel spins", "energy_meV_per_magnetic_atom": 0}, {"order": "spins opposed in half of the Cm–Cr pairs at 3.19 Å, 1/4 of the Cr–Cr pairs at 3.97 Å and 1/4 of the Cm–Cr pairs at 3.97 Å", "energy_meV_per_magnetic_atom": 2.8}, {"order": "spins opposed in none of the Cm–Cr pairs at 3.19 Å, 1/4 of the Cr–Cr pairs at 3.97 Å and 1/4 of the Cm–Cr pairs at 3.97 Å", "energy_meV_per_magnetic_atom": 2.9}, {"order": "spins opposed in none of the Cm–Cr pairs at 3.19 Å, all of the Cr–Cr pairs at 3.97 Å and all of the Cm–Cr pairs at 3.97 Å", "energy_meV_per_magnetic_atom": 11.6}, {"order": "Cm opposed to Cr (spins opposed in all of the Cm–Cr pairs at 3.19 Å, none of the Cr–Cr pairs at 3.97 Å and all of the Cm–Cr pairs at 3.97 Å)", "energy_meV_per_magnetic_atom": 14.5}]}, "structure": {"cell": {"a": 7.269, "c": 6.382}, "sites": [["Cr", "4a", 0, 0, 0], ["Cm", "4b", 0, 0, 0.5], ["O", "16g", 0.0047, 0.6805, 0.4194]], "relaxed_in": "r²SCAN+U (U = 1 eV on Cr)", "starting_structure": "a guess, made by putting other elements into another crystal's structure, with its cell estimated from like compounds, by learned potentials and a fit to DFT's volumes"}, "ground_state": {"method": "r²SCAN+U", "program": "dft", "energy_above_hull_meV_per_atom": 0}, "notes_on_the_results": {"notes": ["By their coarse meshes of k-points, the list's energies can be several meV off.", "The crystal's structure is within 0.1 Å of space group I4_1/amd.", "The crystal's relaxation began in space group I4_1/amd with 12 atoms in the primitive cell, and didn't keep that symmetry.", "The pairs that O bridges at over 140° are Cm–O–Cr at 3.97 Å (153°).", "This is the lowest state found from 17 collinear starts. The list's distances and energies, per Cr or Cm atom, are from rougher runs with fewer k-points, on the structure relaxed from parallel spins. With the two compared states relaxed and with the full k-points, the best other state lies 2.5 meV per Cr or Cm atom higher. The list leaves out further states, from +5.1 up.", "The electrons with a U may settle in several states, and this is the lowest that a search found in this cell. The orbitals with a U have less symmetry than the starting structure, and the atoms were free to follow. A run that starts from free atoms' orbitals, with high parallel spins, ends instead in a metal. Before DFT's relaxation, which may have begun from a structure that a learned potential had relaxed, that lies 4 meV per atom above the lowest state that a search of the orbitals finds."]}}